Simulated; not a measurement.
{"formula": "Tl2Te3", "space_group": "Cc", "property": "relaxed structure and ground state", "method": {"name": "B3LYP", "program": "dft", "in_general": "The crystal is relaxed with density functional theory in a plane-wave PAW code, using B3LYP, a hybrid functional that was fitted to molecules, with a fifth of exact exchange, with spin. DFT starts from a learned potential's guess (PET-MAD or PET-OMat) where that lies near the starting structure, and from the starting structure too where the guess goes far. A few collinear magnetic orders are tried wherever a moment survives, and the relaxation keeps the starting symmetry unless such an order lowers it. All this is at 0 K, for perfectly ordered crystals, without zero-point energy, spin–orbit coupling, a Hubbard U or long-range dispersion forces. Here r²SCAN relaxes each crystal first and searches its magnetic orders. B3LYP then relaxes it again on a coarser k-mesh, and its energy is corrected to the usual mesh by the change that r²SCAN shows between the two. In HSE06, where we tested it, that leaves an error of about 2 meV per atom in an insulator, and up to 20 in a metal. Where both functionals give a crystal no moments and a gap of over 0.15 eV, and r²SCAN shows that the coarser mesh displaces its structure, that is corrected in the same way.", "caveats": ["Spin–orbit coupling, which is left out, may narrow this gap. In our tests on 202 insulators with thallium, pooled over methods from PBE and r²SCAN to hybrids and G₀W₀, it took 0.15 eV off the gap in the median, and up to 1.0."]}, "structure": {"cell": {"a": 12.807, "b": 7.493, "c": 11.274, "beta": 123.72}, "sites": [["Tl", "4a", 0, -0.0695, 0], ["Tl", "4a", 0.0773, 0.4172, 0.7941], ["Te", "4a", 0.3, 0.2481, 0.5658], ["Te", "4a", 0.3148, 0.3928, 0.1535], ["Te", "4a", 0.3338, 0.0538, 0.7958]], "relaxed_in": "B3LYP", "starting_structure": "a calculated one from the Materials Project", "before_relaxation": {"space_group": "Cc", "cell": {"a": 12.097, "b": 6.817, "c": 10.457, "beta": 122.33}, "sites": [["Tl", "4a", 0, 0.005, 0], ["Tl", "4a", 0.0784, 0.4161, 0.7489], ["Te", "4a", 0.2714, 0.2302, 0.5261], ["Te", "4a", 0.2907, 0.3603, 0.1401], ["Te", "4a", 0.3293, 0.0441, 0.7971]]}}, "values": {"volume_Å3_per_atom": 45.0, "density_g_per_cm3": 5.84, "formation_energy_eV_per_atom": -0.244, "band_gap_eV": 1.72, "least_direct_gap_eV": 1.86, "magnetic_order": "none"}, "notes_on_the_results": {"notes": ["Relaxed Tl₂Te₃: space group Cc, 10 atoms in the primitive cell, 45.00 Å³ per atom, 5.84 g/cm³", "Neighbours: Tl1 has 6 Te at 3.51 to 3.88 Å and 1 Tl at 3.89 Å [1 more Te at 4.30 Å]. Tl2 has 5 Te at 3.29 to 3.90 Å and 1 Tl at 3.89 Å [2 more Te at 4.26 to 4.38 Å]. Te1 has 2 Te at 2.79 and 2.84 Å (103° apart) and 4 Tl at 3.73 to 3.90 Å. Te2 has 1 Te at 2.84 Å and 4 Tl at 3.47 to 3.65 Å. Te3 has 1 Te at 2.79 Å and 3 Tl (1 at 3.29, 1 at 3.52 and 1 at 3.69 Å).", "DFT ends in this structure both from the starting structure and from a learned potential's guess.", "Formation energy: −0.244 eV per atom, from hcp Tl (space group P6_3/mmc) and trigonal Te (space group P3_121).", "Magnetism: no moments.", "r²SCAN had relaxed the crystal to 36.59 Å³ per atom.", "Band gap (B3LYP): 1.72 eV, indirect, from the zone-boundary point k = (1, 0, 0) to a point near k = (0.05, 0.3, 0). The least direct gap is 1.86 eV, at a point near k = (0, 0.33, 0). Spin–orbit coupling, which is left out, may narrow this gap. In our tests on 202 insulators with thallium, pooled over methods from PBE and r²SCAN to hybrids and G₀W₀, it took 0.15 eV off the gap in the median, and up to 1.0. On this structure r²SCAN's gap is 0.94 eV, and its least direct gap is 1.07 eV. Here k is in the reciprocal axes of the conventional cell."]}, "run_times": {"this_calculation": ["r²SCAN single point, 4 runs (10 atoms): from 8 s (18 k-points) to 20 s (30 k-points, spin-polarised) on 4 vCPUs (AMD EPYC), summing to 66 s.", "r²SCAN relaxation, 4 runs (10 atoms): from 5 s (36 k-points, 2 steps) to 46 s (63 k-points, 11 steps) on 16 vCPUs, summing to 68 s.", "B3LYP relaxation, 2 runs (10 atoms): 57 s (18 k-points, 2 steps) and 3.0 min (30 k-points, 14 steps) on 16 vCPUs.", "r²SCAN single point with band energies, 2 runs (10 atoms, 63 k-points): 21 s (bands at 88 k-points) and 31 s (bands at 58 k-points) on 16 vCPUs.", "r²SCAN single point with band energies (10 atoms, 63 k-points, bands at 15 k-points): 16 s on 4 vCPUs (AMD EPYC).", "B3LYP single point (10 atoms, 45 k-points): 26 s on 32 vCPUs (AMD EPYC).", "B3LYP single point with band energies (10 atoms, 45 k-points, bands at 5 k-points): 51 s on 32 vCPUs (AMD EPYC).", "Together these used 2.4 vCPU-hours."]}}